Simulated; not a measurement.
{"formula": "TmZn3", "space_group": "Pnma", "property": "relaxed structure and formation energy", "method": {"name": "r²SCAN", "program": "our DFT code", "known_error": "On compounds of trivalent lanthanides with 4f in the core in our tests, it missed measured volumes by 1.5% and five formation enthalpies by 0.1 eV per atom on average. Its competing phases and elements may have used one too. Put on one zero, their energies agreed within 0.13 meV per atom in nine of ten, but about one magnetic run in fifty ended in another state."}, "notes": ["A learned potential took the relaxation's first steps, and DFT finished it. No distortion of lower symmetry was looked for, except any that an order of spins or orbitals brings, so the crystal may be unstable against one.", "The hull is built from a list of measured and predicted phases of these elements, in the same method. Most of those were relaxed by a learned potential and then loosely by DFT, which in a few left the potential's cell as it was.", "The states at the Fermi level are averaged over about 0.1 eV.", "A label such as Zn1 counts that element's sites, in the structure's order.", "The formation energy is relative to hcp Tm (taken without spin, though weak 5d moments would lower it by about 25 meV per atom) and hcp Zn.", "Tm is calculated as trivalent, with its 4f electrons held in the core, so their moment and levels are left out. Its PAW file is pslibrary's, regenerated with an added f projector that was set by agreement with VASP.", "Holding 4f in the core leaves false steps in formation energy from one lanthanide to the next. The energy above the hull mostly cancels these steps. A frozen 4f shell overstates the lanthanides' contraction. In our r²SCAN tests against measured cells, insulators' volumes were typically 2% too large with Pr or Nd and 1 to 2% too small with Dy to Tm, against 0.5% too large with Y, La or Lu."], "structure": {"cell": {"a": 6.591, "b": 4.274, "c": 9.872}, "sites": [["Tm", "4c", 0.2206, 0.25, 0.1631], ["Zn", "4c", 0.0809, 0.25, 0.8532], ["Zn", "4c", 0.2804, 0.25, 0.4569], ["Zn", "4c", 0.4618, 0.25, 0.896]], "relaxed_in": "r²SCAN", "before_relaxation": {"source": "a calculated one from the Materials Project", "space_group": "Pnma", "cell": {"a": 6.59, "b": 4.275, "c": 9.9}, "sites": [["Tm", "4c", 0.2204, 0.25, 0.1633], ["Zn", "4c", 0.0812, 0.25, 0.852], ["Zn", "4c", 0.2834, 0.25, 0.4571], ["Zn", "4c", 0.4632, 0.25, 0.8977]]}}, "values": {"formation_energy_eV_per_atom": -0.406, "energy_above_hull_meV_per_atom": 0, "band_gap_eV": 0.0, "states_at_fermi_level_per_eV_per_atom": 0.39, "unenhanced_sommerfeld_coefficient_mJ_per_K2_per_mol_of_atoms": 0.93, "density_g_per_cm3": 8.72, "volume_Å3_per_atom": 17.38, "magnetic_order_without_4f_moments": "none", "dimensions_of_bonding": 3, "is_polar": false, "nearest_neighbours_Å": {"Zn–Zn": 2.54, "Tm–Zn": 2.92}, "neighbours": {"Tm": "14 Zn at 2.92 to 3.36 Å", "Zn1": "5 Zn at 2.54 to 2.73 Å and 5 Tm (2 at 2.92, 2 at 3.13 and 1 at 3.19 Å)", "Zn2": "6 Zn (2 at 2.54, 1 at 2.55 and 3 at 2.73 Å) and 4 Tm (1 at 2.93, 2 at 2.95 and 1 at 3.13 Å)", "Zn3": "7 Zn at 2.55 to 3.01 Å and 5 Tm (2 at 3.05, 1 at 3.08 and 2 at 3.36 Å) [distorted cuboctahedron]"}, "shortest_distances_of_other_pairs_Å": {"Tm–Tm": 3.72}, "lowest_mixture_of_other_formulas": [{"formula": "Tm3Zn11", "space_group": "Immm", "share_of_atoms": 0.7, "formation_energy_eV_per_atom": -0.371, "structure_is_by_analogy": true}, {"formula": "TmZn2", "space_group": "Imma", "share_of_atoms": 0.3, "formation_energy_eV_per_atom": -0.455, "structure_is_from": "the Materials Project"}], "energy_above_that_mixture_meV_per_atom": -10}, "notes_on_the_results": {"notes": ["Another structure of this formula, one built by analogy with a form of CeZn₃, in space group Cmcm, lies 3 meV per atom above the crystal, which counts as a tie, and has nearly the same volume.", "The relaxed crystal is itself among the listed phases, one from the Materials Project, and the Materials Project or the COD lists a sample in its space group.", "No lower state came from starting with parallel or opposed spins."]}, "run_times": {"relaxation_and_ground_state": ["The learned potential PET-OMat, first guess at the structure, which DFT may not use (16 atoms): 10 s on 4 vCPUs (Intel Xeon).", "Our DFT code, r²SCAN single point, 11 runs: from 17 s (16 atoms, 120 k-points, spin-polarised, light settings) to 1.9 min (32 atoms, 60 k-points, spin-polarised, light settings) on 4 vCPUs, summing to 11 min.", "Our DFT code, r²SCAN relaxation, 2 runs (16 atoms): 30 s (140 k-points, 5 steps) and 52 s (324 k-points, 4 steps) on 4 vCPUs (Intel Xeon 6975P-C).", "Our DFT code, r²SCAN single point with band energies (16 atoms, 168 k-points, bands at 174 k-points): 48 s on 4 vCPUs (AMD EPYC 9R14).", "Together these used 51 vCPU-minutes."]}}